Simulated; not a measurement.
{"molecule": "SeO2Cl", "what": "The cross section and rate for the ionisation of chlorodioxoselenium by electrons, with its polarisability, in the gas", "formula": "ClO2Se", "about": "Each species is calculated as one molecule in vacuum, in its lowest form found. Molecules are chosen to fill series, and some have never been made.", "series": ["The ions of MO2Cl, in the gas", "The ions of SeO2X, in the gas", "The ions of SeOₙCl, in the gas", "The ions of SeO2Clₙ, in the gas"], "method": {"structure": "The lowest form found of the neutral, a doublet, from starts that the learned potential OrbMol-v2 proposed. It was relaxed in ωB97X-D3(BJ), in PySCF.", "cross_section": "The binary-encounter-Bethe (BEB) model of Kim and Rudd (Phys. Rev. A 50, 3954), a formula with no fitted constant, on the binding and kinetic energies of Hartree–Fock orbitals from PySCF 2.15.1. Those are in def2-TZVP. The level with the largest share (88%) of the orbital that ωB97X-D3(BJ)'s ion lacks is moved to ωB97M-V's vertical ionisation energy, as is any that lies above that, and the others keep Hartree–Fock's energies, which are often too deep. The rates depend strongly on those levels, so they're rougher than the peak. It's the total over all the ions that a collision gives, but leaves out excitation followed by autoionisation. Orbitals of like energies are listed together. Atoms beyond Ne have that basis uncontracted, and SBKJC core potentials, after Huo and Kim (Chem. Phys. Lett. 319, 576). Ionisation from those cores is left out.", "on_G₀W₀'s_levels": "The same sum, on ωB97X-D3(BJ)'s orbitals in that basis, with their binding energies from PySCF's G₀W₀ (density-fitted, by analytic continuation), and with no level moved. Each estimates a band of the photoelectron spectrum, without spin–orbit coupling, though beyond about 20 eV a real band often breaks up into satellites. Levels that DFT puts deeper than 40 eV only keep DFT's energies, and are marked so. A level's make-up is Löwdin's, in the free atoms' orbitals. Each spin has levels of its own, which only roughly stand for the ion's multiplets.", "dipole_and_polarisability": "ωB97M-V without its VV10 term, in PySCF, with all electrons in x2c-TZVPPall and diffuse functions. The polarisability is the electronic part alone, from the dipole in small static fields."}, "checks_against_measurements": ["On 13 measured peak cross sections of main-group molecules (etchants, CO2 and halides of Si, Ga, Ge and Sn), BEB on Hartree–Fock's levels is off by a mean of 1.54 Å² (20.6%), and it misses the limits that were set beforehand (20% in values, 50% in their differences, and 85% of those with the right sign). Its mean signed error is -9.8%, and its largest is 3.71 Å². Its differences between related molecules are 38% off, and 10 of the 11 that are clearly not zero have the right sign. On those 13, BEB on G₀W₀'s levels is off by 22.7%, and misses the limits too. On 7 more (alcohols, oxides of nitrogen and C2H2), which are too few to judge, the two are off by 12.5% and 20.6%, or 16.1% and 19.5% with a rough value for SiMe4.", "The rates, and the cross sections away from the peak, aren't checked.", "On 240 measured photoelectron bands up to 20 eV, of 50 small closed-shell molecules with no metal (matched in order), G₀W₀ is off by a mean of 0.24 eV (1.6%) and at most 1.0 eV, which passes the limit of 3% that was set beforehand. On 58 measured first bands of closed shells, many with heavy atoms, G₀W₀ is off by a mean of 0.15 eV (1.3%) and at most 0.5 eV, which passes the limit of 3% that was set beforehand. Radicals' aren't checked.", "On 16 measured polarisabilities (of hydrides, halides, three metallocenes and OsO4), ωB97M-V is off by a mean of 0.31 Å³ (3.6%), which passes the limit of 6% that was set beforehand, as do its trends. It had no case like this one, so this counts as unchecked."], "doubts": ["Some of these results are doubtful; see the notes after them."], "vertical_ionisation_energy_eV": {"ωB97M-V": 11.28, "PBE0-D3(BJ)": 11.27, "r²SCAN-D4": 11.23, "B2GP-PLYP-D3(BJ)": 11.74, "CCSD(T)": 11.36}, "Hartree–Fock_orbitals_[binding_eV,kinetic_eV,electrons]": [[12.2, 43.4, 2, "moved to the ionisation energy"], [13.3, 40.5, 2], [13.8, 32.1, 2], [14.1, 39.0, 1], [14.3, 46.9, 1], [14.9, 53.2, 1], [15.5, 43.3, 1], [16.1, 50.3, 1], [16.4, 36.2, 1], [17.6, 50.0, 1], [18.3, 41.2, 1], [18.6, 51.3, 1], [19.0, 47.3, 1], [20.1, 58.0, 1], [23.7, 44.4, 1], [24.8, 42.5, 1], [31.1, 17.8, 2], [35.8, 72.4, 1], [36.9, 68.3, 1], [38.4, 54.4, 1], [40.6, 67.7, 1], [561.5, 794.6, 4]], "BEB_cross_section_Å²": {"12 eV": 0.0583, "15 eV": 0.527, "20 eV": 2.09, "30 eV": 4.74, "50 eV": 7.28, "70 eV": 8.07, "100 eV": 8.14, "200 eV": 6.76, "500 eV": 4.1, "1000 eV": 2.52}, "its_peak": {"eV": 86, "Å²": 8.19}, "BEB_rate_coefficient_for_Maxwellian_electrons_m³_per_s": {"kT = 2 eV": {"value": 7.8e-17, "with_the_methods'_highest_and_lowest_ionisation_energies": [6.7e-17, 7.9e-17]}, "kT = 3 eV": {"value": 8.7e-16, "with_the_methods'_highest_and_lowest_ionisation_energies": [8e-16, 8.8e-16]}, "kT = 5 eV": {"value": 7.3e-15, "with_the_methods'_highest_and_lowest_ionisation_energies": [7e-15, 7.3e-15]}, "kT = 10 eV": {"value": 4.6e-14, "with_the_methods'_highest_and_lowest_ionisation_energies": [4.5e-14, 4.6e-14]}}, "on_G₀W₀'s_levels": {"G₀W₀_levels_[binding_eV,kinetic_eV,electrons,make-up]": [[11.5, 48.2, 1, "47% O 2p, 24% Cl 3p"], [12.0, 59.4, 1, "95% O 2p"], [12.3, 51.7, 2, "64% O 2p, 36% Cl 3p"], [12.7, 44.7, 1, "50% O 2p, 48% Cl 3p"], [12.9, 35.8, 2, "67% Cl 3p, 30% O 2p"], [12.9, 58.3, 1, "83% O 2p"], [13.3, 38.2, 1, "59% Cl 3p, 39% O 2p"], [13.5, 45.1, 2, "57% O 2p, 40% Cl 3p"], [15.4, 34.4, 1, "44% O 2p, 41% Se 4p"], [15.6, 53.9, 1, "64% O 2p"], [16.2, 37.1, 2, "42% O 2p, 34% Se 4p"], [16.3, 57.5, 1, "70% O 2p"], [16.7, 34.4, 1, "34% O 2p, 28% Cl 3p"], [20.9, 45.3, 1, "31% Se 4s, 29% O 2s"], [21.6, 43.5, 1, "33% Se 4s, 26% O 2s"], [26.6, 19.3, 2, "78% Cl 3s"], [30.3, 73.7, 1, "75% O 2s, 21% Se 4p"], [31.1, 75.2, 1, "76% O 2s, 20% Se 4p"], [33.0, 51.4, 2, "54% O 2s, 32% Se 4s"], [524.5, 793.9, 4, "100% O 1s", "DFT's"]], "BEB_cross_section_Å²": {"12 eV": 0.0204, "15 eV": 0.796, "20 eV": 2.79, "30 eV": 5.82, "50 eV": 8.62, "70 eV": 9.41, "100 eV": 9.39, "200 eV": 7.71, "500 eV": 4.64, "1000 eV": 2.84}, "its_peak": {"eV": 82, "Å²": 9.5}, "BEB_rate_coefficient_for_Maxwellian_electrons_m³_per_s": {"kT = 2 eV": 1e-16, "kT = 3 eV": 1.2e-15, "kT = 5 eV": 9.4e-15, "kT = 10 eV": 5.7e-14}, "agreement": "Its first level, at 11.46 eV, is 2% above ωB97M-V's vertical ionisation energy. Its peak is 16% above that on Hartree–Fock's levels, and its rate at kT = 3 eV is 34% above theirs."}, "in_ωB97M-V": {"dipole_moment_D": 2.04, "mean_polarisability_Å³": 8.07}, "atoms_in_ωB97X-D3(BJ)_Å": "Se 0.000 0.000 0.000; O -1.044 -0.094 -1.218; O -0.420 0.839 1.305; Cl 1.783 0.954 -0.803", "notes_on_the_results": {"doubts": ["In ωB97M-V, SeO2Cl⁺ at the neutral's structure is a mixture of spins (⟨S²⟩ is 0.60, against 0.00 for a pure singlet), and no energy is corrected for that."]}, "run_times": ["ωB97X-D3(BJ) relaxations of a neutral species, with its vibrations, and its single points in four functionals and with spin–orbit coupling, and its ions at that structure, its Hartree–Fock orbitals and its dipole in small fields, in PySCF (4 atoms): 318 s on 4 vCPUs (Intel Xeon).", "ωB97X-D3(BJ) single points of a neutral and its cation, with the neutral's Hartree–Fock orbitals and G0W0 levels, in PySCF (4 atoms): 86 s on 4 vCPUs (AMD EPYC)."]}